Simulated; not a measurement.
{"material": "amorphous SiO₂/largely crystalline HfO₂ with an oxide layer of 75% Gd and 25% Ra", "family": "dipole layers between amorphous silica and largely crystalline hafnia", "design": {"dopant": "Gd", "codopant": "Ra", "share": 25}, "added_cations_1e14_per_cm2": {"Gd": 5.44, "Ra": 1.81}, "method": "Learned potentials made this structure. NEP89 quenched the two films, and PET-MAD relaxed them, and then, with every mass set to 25 u, melted the middle of the stack at 5000 K, held it at 3200 K for 4.5 ps, cooled it to 1400 K in 9 ps and then to 100 K, and relaxed it. r²SCAN in VASP at 420 eV (PAW, Γ point, dipole correction) then relaxed it for up to 12 steps, towards 0.12 eV/Å. Atoms tagged 0 stayed where the potentials put them, and those tagged 2 moved as one body. A threshold shift is the vacuum step of a blank, which is the same stack with a layer of HfO₂, less this stack's. The learned potential is poor for open 4f shells, so it melted Y in place of Gd, and only the DFT relaxation tells the two apart. There Gd is trivalent, with its 4f electrons held in the core, so their levels are left out of the gap. Our DFT code has no PAW file of Eu, Gd or Yb with 4f in the core, so VASP calculated these cells. The undoped ones are our DFT code's.", "check_against_measurements": "This method missed its check: for six elements, differences between mean shifts were 0.32 V off, where 0.25 was allowed and predicting no change gives 0.44. That supports a large change's direction, and not its size. The other quantities are unchecked. Measured with Gd alone, in other stacks: about −0.35 V from a cap of unknown dose, though +0.11 V without the gate's silicon overlayer (Caraveo-Frescas et al., Applied Physics Letters, 2012). No measured shift was compared for Ra.", "limits": "There is no silicon channel, gate metal or fixed charge, and the layer was put at the interface by hand. The potentials have no explicit long-range electrostatics. PET-MAD's energies favour large dipoles more than r²SCAN's do, so it probably exaggerates differences between layers. The slab's free faces can set its gap. The melt's height is fixed by an assumed volume for each oxide, which the added thickness mostly repeats.", "note": "This is one small glass. Its step scatters from glass to glass by 0.6 to 1.2 V, depending on the layer, so only the mean of many is a prediction. A state's shares are of its weight inside VASP's PAW spheres, and another division would give other shares.", "zero_of_the_shifts": "The blank only adds HfO₂ to HfO₂, which should shift nothing, yet its vacuum step lies 0.26 ± 0.05 V from that of the stack with no layer, for an unknown cause. So the zero of these shifts is unsure by about that much, and those from the blank were mostly more negative than the measured ones.", "threshold_shift_of_all_cells_V": {"mean": -0.665, "standard_error": 0.073, "cells": 128, "mean_from_the_stack_with_no_layer": -0.4}, "r2SCAN": {"vacuum_step_hafnia_less_silica_eV": -1.434, "slab_gap_eV": 4.318, "highest_filled_state_shares": {"O": 0.92, "Si": 0.0, "Hf": 0.05, "Gd": 0.02, "Ra": 0.0}, "lowest_empty_state_shares": {"O": 0.19, "Si": 0.0, "Hf": 0.75, "Gd": 0.06, "Ra": 0.01}, "threshold_shift_V": -0.342, "largest_force_left_eV_per_angstrom": 0.269, "dopants": {"Gd": {"effective_coordination_number": 5.54, "oxygen_bond_angstrom": 2.296, "share_of_its_oxygens_on_Si": 0.4, "share_of_its_oxygens_on_Hf": 0.64}, "Ra": {"effective_coordination_number": 7.25, "oxygen_bond_angstrom": 2.921, "share_of_its_oxygens_on_Si": 0.25, "share_of_its_oxygens_on_Hf": 0.81}}, "Si_O_Si_bridges": 43, "oxygens_on_one_Si": 10, "O_O_bonds": 0}, "structure_from_the_learned_potentials": {"cell_angstrom": [10.5, 10.5, 30.0], "elements": "O O Si O Si Si Si O O O O Si O O O O O O O Si O Si O Si O Si Si O O Si O Si O O O O O Si O O Si O Si Si O O Si O O O O Si Si O O O Si O Si O O O O O O O O Si O Si Si O O O O O Hf O O Hf Hf Hf O O Hf O O O O O Hf O O Hf Hf Hf Hf O O O O O Hf O Hf O O O Hf O O O O O O O Hf Hf Hf Hf Hf O Hf Hf O O O O O O Hf O O Hf O O O Hf O O Hf O O O O Gd Gd O O O O O O Ra Ra O O Gd O O Gd Gd Gd", "tags": "1010111001001001011010101001001001000011101110100000010011100111011000101121211111112112222112121211112112212112222211111121211111112111122111111111111111111111111", "positions_angstrom": [[3.301, 1.422, 10.209], [4.858, 1.587, 7.795], [4.966, 6.85, 9.643], [4.294, 5.002, 6.874], [0.396, 4.295, 11.78], [3.636, 0.496, 11.499], [3.388, 5.071, 11.645], [9.667, 4.363, 6.278], [8.791, 8.791, 8.421], [9.809, 3.82, 10.666], [9.619, 6.216, 7.941], [8.195, 3.984, 6.899], [3.914, 6.214, 10.664], [8.882, 0.385, 5.327], [7.023, 5.058, 6.542], [7.705, 2.127, 10.585], [2.601, 3.229, 6.062], [4.405, 9.756, 10.8], [7.266, 4.531, 11.081], [2.325, 1.642, 6.163], [2.44, 10.412, 12.423], [7.65, 1.052, 6.172], [3.18, 5.702, 13.119], [9.894, 7.629, 8.678], [5.595, 8.694, 12.92], [5.708, 5.776, 7.13], [1.197, 8.036, 6.402], [0.995, 8.239, 12.385], [0.794, 8.129, 7.999], [0.125, 5.529, 6.847], [6.005, 7.8, 10.425], [8.999, 10.402, 8.427], [2.305, 1.253, 7.766], [4.648, 4.036, 11.674], [0.942, 1.291, 5.42], [7.701, 0.554, 7.724], [5.988, 5.991, 8.718], [3.509, 1.893, 8.673], [7.028, 10.064, 11.298], [8.936, 7.844, 12.822], [6.138, 4.402, 12.303], [0.524, 9.231, 5.549], [5.734, 9.072, 11.356], [5.163, 2.097, 13.777], [10.449, 5.788, 12.34], [8.339, 3.732, 8.495], [1.706, 9.29, 13.412], [3.242, 3.494, 8.682], [4.696, 9.592, 7.239], [5.389, 7.23, 6.469], [7.774, 2.646, 6.12], [4.857, 0.524, 6.537], [4.173, 8.086, 7.146], [0.45, 3.317, 13.085], [3.883, 7.493, 8.64], [3.593, 0.827, 5.554], [8.262, 3.6, 10.152], [4.656, 1.262, 12.482], [10.199, 7.387, 11.918], [1.544, 5.079, 7.507], [6.196, 0.616, 5.639], [8.783, 0.676, 12.639], [6.372, 3.098, 13.286], [10.037, 7.426, 10.294], [0.556, 6.672, 5.781], [9.256, 0.258, 9.982], [1.944, 4.404, 11.237], [10.387, 0.167, 5.907], [2.803, 8.039, 6.286], [2.924, 4.26, 7.277], [8.208, 0.699, 11.139], [10.269, 0.291, 7.517], [5.169, 2.787, 21.387], [8.707, 1.216, 21.799], [6.24, 4.58, 22.85], [8.253, 8.068, 17.871], [1.965, 6.327, 23.826], [5.188, 6.295, 21.421], [2.257, 6.428, 18.214], [1.687, 6.449, 20.136], [6.224, 7.761, 17.282], [5.601, 10.093, 19.312], [6.134, 5.696, 13.249], [8.599, 8.195, 21.789], [9.65, 1.078, 23.604], [7.499, 3.248, 20.124], [5.914, 2.625, 17.37], [6.239, 1.08, 22.857], [8.436, 2.828, 23.951], [3.295, 8.078, 23.788], [7.128, 6.333, 22.231], [0.626, 8.13, 20.567], [5.803, 5.642, 17.762], [1.966, 9.824, 23.83], [4.186, 8.008, 21.927], [7.129, 2.829, 22.232], [1.736, 2.934, 20.01], [8.434, 6.322, 23.947], [7.848, 6.222, 20.251], [0.781, 4.604, 20.665], [0.957, 1.007, 20.253], [10.216, 6.311, 19.192], [9.652, 4.578, 23.592], [8.556, 2.595, 15.665], [10.006, 2.837, 17.109], [3.291, 1.076, 23.778], [0.214, 2.82, 22.888], [0.349, 7.622, 16.025], [7.129, 9.83, 22.235], [8.681, 4.512, 21.894], [2.72, 6.294, 21.987], [8.434, 9.824, 23.957], [0.213, 6.326, 22.891], [0.213, 9.824, 22.9], [6.238, 8.08, 22.858], [0.926, 4.573, 24.664], [4.23, 4.562, 21.922], [4.181, 1.06, 21.958], [7.161, 1.184, 16.401], [9.32, 4.672, 19.962], [6.801, 4.011, 18.384], [1.883, 9.259, 17.797], [9.651, 8.078, 23.6], [9.104, 7.881, 19.722], [3.293, 4.58, 23.776], [3.122, 8.067, 20.192], [3.76, 0.526, 19.692], [9.994, 9.742, 19.096], [6.098, 10.155, 17.362], [3.046, 5.721, 15.818], [2.277, 7.58, 16.509], [5.198, 9.803, 21.43], [0.925, 1.078, 24.673], [9.299, 0.972, 19.808], [0.518, 3.933, 15.834], [6.858, 7.714, 15.292], [2.71, 2.704, 21.887], [1.964, 2.825, 23.824], [0.924, 8.073, 24.672], [7.457, 10.249, 20.189], [1.813, 9.653, 19.873], [3.324, 4.576, 20.028], [10.19, 2.861, 19.252], [2.697, 9.916, 21.946], [4.381, 7.918, 16.441], [3.595, 4.826, 17.806], [10.034, 9.491, 16.807], [8.48, 1.352, 18.012], [0.693, 10.165, 14.322], [3.864, 2.778, 14.522], [5.608, 8.22, 19.155], [8.465, 10.37, 15.445], [8.626, 4.421, 17.868], [8.862, 5.816, 14.97], [3.13, 0.899, 16.57], [5.884, 1.046, 14.8], [0.355, 1.149, 16.513], [2.21, 4.241, 14.472], [2.309, 3.009, 18.1], [2.718, 8.487, 14.436], [9.99, 1.491, 14.248], [4.695, 7.117, 14.256], [7.597, 9.279, 13.742]]}, "structure_after_r2SCAN": {"cell_angstrom": [10.5, 10.5, 30.0], "elements": "O O Si O Si Si Si O O O O Si O O O O O O O Si O Si O Si O Si Si O O Si O Si O O O O O Si O O Si O Si Si O O Si O O O O Si Si O O O Si O Si O O O O O O O O Si O Si Si O O O O O Hf O O Hf Hf Hf O O Hf O O O O O Hf O O Hf Hf Hf Hf O O O O O Hf O Hf O O O Hf O O O O O O O Hf Hf Hf Hf Hf O Hf Hf O O O O O O Hf O O Hf O O O Hf O O Hf O O O O Gd Gd O O O O O O Ra Ra O O Gd O O Gd Gd Gd", "tags": "1010111001001001011010101001001001000011101110100000010011100111011000101121211111112112222112121211112112212112222211111121211111112111122111111111111111111111111", "positions_angstrom": [[3.329, 1.444, 10.212], [4.858, 1.587, 7.795], [5.054, 6.956, 9.616], [4.294, 5.002, 6.874], [0.56, 4.375, 11.673], [3.658, 0.518, 11.495], [3.478, 5.169, 11.547], [9.667, 4.363, 6.278], [8.791, 8.791, 8.421], [9.905, 3.871, 10.63], [9.619, 6.216, 7.941], [8.195, 3.984, 6.899], [4.132, 6.446, 10.815], [8.882, 0.385, 5.327], [7.023, 5.058, 6.542], [7.778, 2.212, 10.55], [2.601, 3.229, 6.062], [4.387, 9.746, 10.821], [7.344, 4.634, 10.964], [2.325, 1.642, 6.163], [2.407, 10.516, 12.399], [7.65, 1.052, 6.172], [3.236, 5.684, 13.054], [9.894, 7.629, 8.678], [5.775, 8.703, 12.799], [5.708, 5.776, 7.13], [1.197, 8.036, 6.402], [1.21, 8.184, 12.256], [0.794, 8.129, 7.999], [0.125, 5.529, 6.847], [6.139, 8.002, 10.197], [8.999, 10.402, 8.427], [2.305, 1.253, 7.766], [4.714, 4.095, 11.52], [0.942, 1.291, 5.42], [7.701, 0.554, 7.724], [5.988, 5.991, 8.718], [3.509, 1.893, 8.673], [7.036, 10.229, 11.206], [9.128, 7.923, 12.787], [6.216, 4.435, 12.157], [0.524, 9.231, 5.549], [5.815, 9.163, 11.261], [5.384, 2.107, 13.678], [10.553, 5.805, 12.313], [8.339, 3.732, 8.495], [1.83, 9.245, 13.333], [3.242, 3.494, 8.682], [4.696, 9.592, 7.239], [5.389, 7.23, 6.469], [7.774, 2.646, 6.12], [4.857, 0.524, 6.537], [4.173, 8.086, 7.146], [0.766, 3.355, 12.931], [3.883, 7.493, 8.64], [3.593, 0.827, 5.554], [8.352, 3.668, 10.125], [4.697, 1.242, 12.487], [10.339, 7.395, 11.877], [1.544, 5.079, 7.507], [6.196, 0.616, 5.639], [8.899, 0.744, 12.539], [6.513, 3.08, 13.031], [10.086, 7.42, 10.272], [0.556, 6.672, 5.781], [9.31, 0.298, 9.947], [2.036, 4.616, 10.986], [10.387, 0.167, 5.907], [2.803, 8.039, 6.286], [2.924, 4.26, 7.277], [8.266, 0.785, 11.079], [10.269, 0.291, 7.517], [5.706, 2.918, 21.126], [9.235, 1.322, 21.553], [6.76, 4.702, 22.578], [8.631, 8.188, 17.672], [2.485, 6.448, 23.555], [5.704, 6.414, 21.172], [2.73, 6.473, 18.056], [2.158, 6.578, 19.936], [6.563, 7.9, 17.122], [6.074, 10.281, 19.136], [6.237, 5.676, 13.156], [9.085, 8.286, 21.508], [10.17, 1.2, 23.333], [8.09, 3.291, 19.916], [6.424, 2.912, 17.262], [6.758, 1.201, 22.585], [8.956, 2.949, 23.679], [3.815, 8.2, 23.516], [7.648, 6.454, 21.96], [1.086, 8.238, 20.347], [6.271, 5.867, 17.555], [2.485, 9.945, 23.558], [4.702, 8.131, 21.652], [7.648, 2.951, 21.96], [2.276, 3.026, 19.736], [8.954, 6.444, 23.675], [8.292, 6.27, 19.961], [1.32, 4.692, 20.394], [1.425, 1.139, 20.023], [10.693, 6.427, 18.992], [10.172, 4.7, 23.32], [8.948, 2.739, 15.421], [10.4, 2.969, 16.855], [3.811, 1.198, 23.506], [0.734, 2.942, 22.616], [0.73, 7.716, 15.98], [7.648, 9.952, 21.963], [9.213, 4.665, 21.63], [3.248, 6.399, 21.728], [8.954, 9.946, 23.686], [0.733, 6.447, 22.619], [0.732, 9.946, 22.628], [6.758, 8.202, 22.587], [1.445, 4.695, 24.392], [4.748, 4.68, 21.666], [4.691, 1.198, 21.706], [7.56, 1.396, 16.225], [9.869, 4.758, 19.714], [7.243, 4.282, 18.337], [2.29, 9.377, 17.648], [10.17, 8.2, 23.328], [9.555, 7.983, 19.451], [3.813, 4.702, 23.504], [3.574, 8.201, 19.97], [4.254, 0.721, 19.522], [10.427, 9.86, 18.923], [6.475, 10.396, 17.203], [3.456, 5.856, 15.646], [2.638, 7.673, 16.427], [5.695, 9.935, 21.226], [1.445, 1.2, 24.402], [9.778, 1.122, 19.563], [0.784, 4.338, 15.817], [7.103, 7.812, 15.165], [3.234, 2.831, 21.638], [2.484, 2.947, 23.553], [1.444, 8.194, 24.4], [7.932, 10.43, 19.959], [2.235, 9.764, 19.687], [3.887, 4.632, 19.787], [10.713, 2.98, 18.959], [3.196, 10.046, 21.698], [4.705, 8.127, 16.35], [4.12, 4.869, 17.54], [10.432, 9.664, 16.573], [8.983, 1.436, 17.745], [0.703, 9.959, 14.241], [4.191, 2.82, 14.54], [6.065, 8.408, 19.015], [8.745, 10.526, 15.316], [9.028, 4.535, 17.691], [9.216, 5.984, 15.004], [3.731, 0.826, 16.438], [6.213, 1.1, 14.667], [0.849, 1.4, 16.113], [2.469, 4.231, 14.459], [2.839, 3.071, 17.849], [2.945, 8.559, 14.317], [10.32, 1.496, 14.01], [4.913, 7.13, 14.156], [7.771, 9.377, 13.665]]}, "run_times": ["melt and quench of 2 cells with the learned potential PET-MAD, 64 runs (163 atoms): 2,218 to 5,334 s each on 4 vCPUs (AMD EPYC, Intel Xeon).", "r²SCAN relaxation in VASP, 128 runs (163 atoms): 1,166 to 4,806 s each on 16 vCPUs (AMD EPYC, Intel Xeon).", "HSE06 single point in VASP, 4 runs (163 atoms): 1,309 to 2,585 s each on 16 vCPUs (AMD EPYC, Intel Xeon)."]}